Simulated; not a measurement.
{"formula": "Ba2Ag2In", "space_group": "C2/m", "property": "optical response and colour of a metal", "method": {"name": "r²SCAN", "program": "dft", "known_error": "In our tests on 21 metals, its reflectance near 633 nm missed the measured one by 4 percentage points in the median, but by 19 to 28 in copper, TiN and AuAl₂, and in an earlier test by 38 in VN."}, "notes": ["The spectrum is that of independent particles, without local fields or spin–orbit coupling. The free electrons' damping isn't calculated, but taken as 0.1 eV. The transitions between bands are smeared by 0.1 eV, and their lifetimes, which would smooth peaks and dips, are left out.", "A reflectance is a flat surface's at normal incidence, and the colour is that of its mirror reflection in daylight. They and ε are means over polarisations. The film is free-standing and has that mean ε, and the sunlight is AM1.5G. The sphere is far smaller than the wavelength, and a value for a range is a mean over photon energy.", "r²SCAN puts the filled d bands of Ag too high, so any transitions from them begin too low, in a true metal by some tenths of an eV.", "The lowest plasmon is taken as the first energy at which ε₁ rises through zero with an ε₂ under 2, or under 5 if that zero is sharp. The strongest peak of energy loss can lie far higher."], "values": {"unscreened_plasma_energy_of_free_electrons_eV": 2.51, "least_unscreened_plasma_energy_over_polarisations_eV": 1.87, "polarisation_of_plasmon_and_onset": "in the direction in which the crystal conducts best", "lowest_plasmon_eV": 7.51, "interband_onset_eV": null, "reflectance_percent": {"450 nm": 50, "550 nm": 57, "633 nm": 55, "650 nm": 57}, "permittivity_at_633_nm": {"ε1": -4.5, "ε2": 14}, "interband_ε2": {"0.5 eV": 51, "0.75 eV": 37, "1 eV": 30, "1.25 eV": 27, "1.5 eV": 21, "2 eV": 14, "3 eV": 6.2, "5 eV": 3.3}, "plasmonic_quality_−ε1/ε2_at_633_nm": 0.33, "colour_CIELAB": {"L*": 80, "a*": -4, "b*": 6, "C*": 7}, "sunlight_absorbed_by_an_opaque_piece_percent": 42, "daylight_through_a_10_nm_film_percent": 34, "width_of_hyperbolic_range_eV": 0.0, "absorption_of_a_small_sphere_in_water_um2_per_um3": {"400 to 700 nm": 29, "700 to 1350 nm": 6.3}, "mean_interband_ε2_from_800_to_2500_nm": 32}, "structure": {"cell": {"a": 13.107, "b": 4.824, "c": 11.887, "beta": 118.43}, "sites": [["Ba", "4i", -0.0022, 0, 0.3269], ["Ba", "4i", 0.1893, 0, 0.1269], ["Ag", "4i", 0.3717, 0, 0.4493], ["Ag", "4i", 0.49, 0, 0.1134], ["In", "4i", 0.2681, 0, 0.6167]], "relaxed_in": "r²SCAN", "starting_structure": "a calculated one from the Alexandria database"}, "ground_state": {"method": "r²SCAN", "program": "dft", "energy_above_hull_meV_per_atom": 64, "magnetic_order": "none"}, "notes_on_the_results": {"notes": ["The free electrons' plasma energy is 2.51 eV (2.9 at 45° from a, 2.7 along b and 1.9 at 17° from c). The plasmon is given for light polarised in the direction in which the crystal conducts best. With the transitions between bands, the lowest plasmon lies at 7.51 eV, where that polarisation's ε₁ rises through zero and ε₂, with the free electrons' part, is 1.4.", "For light polarised in the direction in which the crystal conducts best, the ε₂ of the transitions between bands is already over 1 at 0.3 eV, the lowest energy that is looked at, so no onset is given. A clear window, in which it stays under 1 just above the plasmon, is looked for only where the plasmon lies under 5 eV.", "At 633 nm, depending on the polarisation, the reflectance runs from 54 to 57%, a contrast of 4 points by the unrounded values.", "The absorption of a small sphere of it in water has no strong, clear peak between 0.5 and 5 eV, but rises to 94 μm² per μm³ by 5 eV. The sphere's plasmon needs ε₁ near −3.5 and a small ε₂.", "From 0.3 eV, the lowest energy that is looked at, to 1.16 eV, ε₁ is negative for one polarisation and positive for another, and that is the widest of several such stretches. But to count as hyperbolic it has to be larger in size than ε₂ in both, and no such range is 0.05 eV wide. Within that stretch it comes nearest at 0.30 eV, where ε is −51 + 112i at 41° from a and 24 + 81i at 13° from c.", "The remaining notes are on the crystal's structure and ground state.", "Another structure of this formula, one from Alexandria in space group Immm, lies 35 meV per atom below the crystal."]}, "run_times": {"this_property": ["r²SCAN single point with independent-particle optics (10 atoms, 200 k-points, 100-point k-mesh for the optics, 182 bands, k·p interpolation between the k-points): 59 s on 16 vCPUs (Intel Xeon)."]}}